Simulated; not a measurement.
{"formula": "AcInO3", "space_group": "Pnma", "property": "effective masses", "method": {"name": "r²SCAN without spin–orbit coupling or phonons, as the bare bands' conductivity masses, averaged over each edge's carriers at 300 K", "program": "The DFT code and BoltzTraP2 26.3.1", "known_error": "In our tests against HSE06 with spin–orbit coupling, r²SCAN's mean masses were 8% off for the electrons of 12 semiconductors and 13% off for the holes of nine, which were mostly too light."}, "notes": ["A carrier's mass is the harmonic mean over directions.", "The distance to the next band is the least at one k-point, among the states within 0.1 eV of the edge.", "The remaining notes are on the crystal's structure and ground state.", "The gap in r²SCAN is typically 20 to 30% too narrow, by our tests."], "values": {"electron_mass_mₑ": 0.36, "electron_masses_by_direction_mₑ": {"along a": 0.33, "along b": 0.38, "along c": 0.39}, "electron_density_of_states_mass_mₑ": 0.36, "effective_density_of_conduction_states_at_300_K_per_cm3": 5.3e+18, "conduction_bottom_at": "Γ", "distance_to_the_next_conduction_band_eV": 2.44, "hole_mass_mₑ": 1.4, "hole_masses_by_direction_mₑ": {"along a": 0.81, "along c": 1.4, "along b": 5.9}, "hole_density_of_states_mass_mₑ": 2.4, "effective_density_of_valence_states_at_300_K_per_cm3": 9.3e+19, "valence_top_at": "Γ", "distance_to_the_next_valence_band_eV": 0.0}, "structure": {"cell": {"a": 5.998, "b": 8.363, "c": 5.875}, "sites": [["In", "4a", 0, 0, 0], ["Ac", "4c", 0.0446, 0.25, 0.4888], ["O", "4c", 0.468, 0.25, 0.594], ["O", "8d", 0.2061, 0.5506, 0.7051]], "relaxed_in": "r²SCAN", "starting_structure": "a calculated one from the Open Quantum Materials Database"}, "ground_state": {"method": "r²SCAN", "program": "dft", "energy_above_hull_meV_per_atom": 0, "magnetic_order": "none"}, "run_times": {"this_property": ["r²SCAN single point with band energies, 6 runs (20 atoms, 36 k-points): from 16 s (bands at 45 k-points) to 71 s (bands at 320 k-points) on 16 vCPUs (Intel Xeon), summing to 4.7 min.", "BoltzTraP2, band interpolation and Boltzmann transport (20 atoms, 7 bands, 580 irreducible k-points): 18 s on 4 vCPUs (AMD EPYC).", "Together these used 76 vCPU-minutes."]}}